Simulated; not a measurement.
{"series": "recombinative desorption, as the face changes (reaction: OH* + H* → H₂O(g); crystal: GaN; cover of the other sites: H)", "what_changes": "the face", "about": "These values are gathered from the members' own records, and the series may have further members that aren't given here. A pair of members is compared in the methods that have both. The methods disagree on it if two put it in opposite orders, each by more than any stated margin, and it's otherwise too close to tell if one is within that margin. Signs are counted likewise. A percentage is null where the mean size is within the margin. Agreement between methods doesn't show that they're right.", "quantities": [{"quantity": "the reaction energy, in eV", "methods_and_checks": ["Plane-wave PAW DFT on slabs in the DFT code, with no zero-point terms. A learned potential proposed the structures, r²SCAN+rVV10 converged them, and any other method is a single point on those. This sort of step missed our check against measurements. Against 6 measured barriers to the desorption of H₂ from Si, Ge and diamond, and of HCl and HBr from Ge, with zero-point terms added and the lowest of our mechanisms for each, r²SCAN+rVV10 was off by 0.33 eV on average (15% of their mean size), and too high in 4. On the same structures the error was 0.34 eV (15%) in HSE06-D3(BJ), 0.43 eV (19%) in rev-vdW-DF2, 0.49 eV (21%) in RPBE. Of 8 differences over 0.3 eV between those cases, r²SCAN+rVV10 had the right sign in 8, and was off by 0.63 eV (39%) on average. Most of the references rest on desorption peaks with an assumed prefactor, and are uncertain by about 15%. The largest misses, on diamond, are each for one mechanism. RPBE has no dispersion term, so can put a state that dispersion binds, as it does a large adsorbed molecule, far too high. The methods' agreement is therefore also counted without it."], "members": [{"member": "(0001), at two neighbouring top atoms (Ga–OH and Ga–H), with one top atom in four uncovered", "r²SCAN+rVV10": 2.84, "HSE06-D3(BJ)": 2.87, "rev-vdW-DF2": 2.59, "RPBE": 2.16, "ωB97M-V": 3.07}, {"member": "(0001)-2×2 with N adatoms, at an adatom and the nearest rest atom (N–H and Ga–OH)", "note": "Its own record lists a doubt.", "r²SCAN+rVV10": 3.61, "HSE06-D3(BJ)": 3.57, "rev-vdW-DF2": 3.28, "RPBE": 2.85, "ωB97M-V": 3.7}], "agreement": {"margin": 0.03, "all methods but RPBE": {"on_each_member's_sign": {"agree": 2, "disagree": 0}, "on_each_pair's_order": {"agree": 1, "disagree": 0}}, "all methods": {"on_each_member's_sign": {"agree": 2, "disagree": 0}, "on_each_pair's_order": {"agree": 1, "disagree": 0}}, "HSE06-D3(BJ) against r²SCAN+rVV10": {"on_each_member's_sign": {"agree": 2, "disagree": 0}, "on_each_pair's_order": {"agree": 1, "disagree": 0}, "mean_difference": -0.005, "mean_absolute_difference_as_percent_of_the_mean_size": 1.1, "mean_absolute_difference_in_changes_between_members_as_percent_of_their_mean_size": 9.1}, "rev-vdW-DF2 against r²SCAN+rVV10": {"on_each_member's_sign": {"agree": 2, "disagree": 0}, "on_each_pair's_order": {"agree": 1, "disagree": 0}, "mean_difference": -0.29, "mean_absolute_difference_as_percent_of_the_mean_size": 9.0, "mean_absolute_difference_in_changes_between_members_as_percent_of_their_mean_size": 10.4}, "ωB97M-V against r²SCAN+rVV10": {"on_each_member's_sign": {"agree": 2, "disagree": 0}, "on_each_pair's_order": {"agree": 1, "disagree": 0}, "mean_difference": 0.16, "mean_absolute_difference_as_percent_of_the_mean_size": 5.0, "mean_absolute_difference_in_changes_between_members_as_percent_of_their_mean_size": 18.2}, "RPBE against r²SCAN+rVV10": {"on_each_member's_sign": {"agree": 2, "disagree": 0}, "on_each_pair's_order": {"agree": 1, "disagree": 0}, "mean_difference": -0.72, "mean_absolute_difference_as_percent_of_the_mean_size": 22.3, "mean_absolute_difference_in_changes_between_members_as_percent_of_their_mean_size": 10.4}}}]}